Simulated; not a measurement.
{"formula": "Ru2B3", "space_group": "P6_3/mmc", "property": "surface energy and work function", "of": {"face": "(1 0 -1 0)", "termination": "Ru2B3, with Ru2B3 at 0.84 Å beneath it as cut"}, "method": {"name": "r²SCAN on a slab", "program": "dft", "known_error": "In our r²SCAN tests, work functions were 0.2 eV too low on average and up to 0.7 (37 faces of 16 crystals), and five elements' mean surface energies within 21% of measurement; compounds' are untested."}, "notes": ["The surface stress is rough: in our test on one face of a metal, it went from 0.8 to 1.9 N/m with the mesh and the thickness.", "The cut breaks 21.6 Ru–B (2.18 to 2.19 Å), 21.6 Ru–Ru (2.91 Å) and 5.4 B–B (1.85 Å) bonds per nm², for the two new faces together.", "The slab is bare and stoichiometric. A learned potential (PET-OMat) chose its cut and starting positions, from which r²SCAN relaxed it. A reconstruction may have been missed, and no other thickness was tried."], "structure": {"cell": {"a": 2.907, "c": 12.769}, "sites": [["Ru", "4f", "1/3", "2/3", 0.64], ["B", "2c", "1/3", "2/3", 0.25], ["B", "4f", "1/3", "2/3", 0.0307]], "relaxed_in": "r²SCAN", "starting_structure": "a measured one from the Crystallography Open Database", "slab": {"atoms": 50, "thickness_A": 12.6, "surface_cell": {"a": 2.91, "b": 12.77, "gamma": 90.0}}}, "values": {"surface_energy_J_per_m2": 2.67, "work_function_eV": 5.02, "tensile_surface_stress_averaged_over_directions_N_per_m": 0.6, "outer_atoms_move_out_from_slab_middle_A": {"Ru": -0.13, "B": -0.12}}, "ground_state": {"method": "r²SCAN", "program": "dft", "energy_above_hull_meV_per_atom": 0, "magnetic_order": "none"}, "run_times": {"this_property": ["The learned potential PET-OMat, first guess at the structure, which DFT may not use (10 atoms): 13 s on 4 vCPUs (Intel Xeon).", "The learned potential PET-OMat, screening and relaxations of candidate slabs, 3 runs (at most 112 atoms): from 25 s (1 face) to 5.8 min (15 faces) on 16 vCPUs (AMD EPYC), summing to 11 min.", "r²SCAN relaxation in a fixed cell, 3 runs (cell with vacuum): from 2.3 min (20 atoms, 104 k-points, 7 steps) to 6.8 min (50 atoms, 39 k-points, 6 steps) on 16 vCPUs, summing to 12 min.", "r²SCAN relaxation in a fixed cell (10 atoms, 169 k-points, cell with vacuum, 4 steps): 54 s on 4 vCPUs (Intel Xeon).", "r²SCAN single point, 4 runs: from 27 s (20 atoms, 1,254 k-points) to 2.2 min (50 atoms, 95 k-points, cell with vacuum) on 16 vCPUs, summing to 4.7 min.", "r²SCAN single point, 4 runs (10 atoms): from 26 s (2,166 k-points) to 97 s (2,565 k-points) on 4 vCPUs, summing to 3.4 min.", "Together these used 7.8 vCPU-hours.", "These runs were for 4 cuts of its faces together."]}}